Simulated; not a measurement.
{"formula": "ThIrSb", "space_group": "F-43m", "property": "band gap under pressure", "method": {"name": "r²SCAN+rVV10, from cells of slightly less and more volume with the shape and atoms relaxed, at 0 K", "program": "dft", "known_error": "In our tests of r²SCAN on nine mostly stiff crystals without moments, the gap's dE/d ln V was on average 1.0 eV from the measured one and its dE/dP 7 meV per GPa, though a soft crystal's error per GPa can be many times that."}, "notes": ["The slopes leave out spin–orbit coupling, which can change them.", "The remaining notes are on the crystal's structure and ground state.", "Without spin–orbit coupling, a narrow gap in r²SCAN+rVV10 of a compound of Sb, Te, Hg or Tl can be too wide as well as too narrow."], "values": {"gap_slope_with_pressure_meV_per_GPa": 38.8, "gap_slope_with_log_volume_eV": -5.17, "least_direct_gap_slope_with_log_volume_eV": -6.43, "hydrostatic_bulk_modulus_GPa": 133}, "structure": {"cell": {"a": 6.713}, "sites": [["Th", "4a", 0, 0, 0], ["Ir", "4c", 0.25, 0.25, 0.25], ["Sb", "4b", 0.5, 0.5, 0.5]], "relaxed_in": "r²SCAN+rVV10", "starting_structure": "a calculated one from the Alexandria database"}, "ground_state": {"method": "r²SCAN+rVV10", "program": "dft", "energy_above_hull_meV_per_atom": 0, "band_gap_eV": 0.55, "band_gap_with_spin_orbit_eV": 0.5, "magnetic_order": "none"}, "notes_on_the_results": {"notes": ["With 2% less and more volume (steps of 0.02 in ln V), and the shape and atoms relaxed, the pressure changes by +2.79 and −2.54 GPa, which is a bulk modulus of 133 GPa.", "The r²SCAN+rVV10 gap changes by +103 meV when squeezed and by −104 meV when stretched, so dE/d ln V is −5.17 eV and dE/dP is 38.8 meV per GPa.", "The least direct gap changes by +129 meV when squeezed and by −128 meV when stretched, so its dE/d ln V is −6.43 eV and its dE/dP is 48.2 meV per GPa."]}, "run_times": {"this_property": ["r²SCAN+rVV10 relaxation in a fixed cell, 3 runs (3 atoms, 8×8×8 k-mesh, 1 step): 8 to 12 s each on 4 vCPUs (Intel Xeon), summing to 30 s.", "r²SCAN+rVV10 single point with band energies, 3 runs (3 atoms, 7×7×7 k-mesh, bands at 20 k-points): 7 s each on 4 vCPUs (Intel Xeon), summing to 21 s.", "Together these used 3.4 vCPU-minutes."]}}